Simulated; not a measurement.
{"material": "amorphous Si₄₀B₃₃Al₂₇ oxide", "family": "silicate glasses and oxynitrides", "design": {"base": "Si", "second": "Al", "second_percent": 27, "third": "B", "third_percent": 33, "fourth": null, "fourth_percent": 0, "nitrogen": 0}, "nominal_atomic_percent": {"Al": 10.0, "B": 12.22, "O": 62.96, "Si": 14.81}, "method": "One cell of this glass, which learned potentials quenched from the melt and DFT then relaxed. One cell's values scatter about the glass's. Springs kept the hot anions from pairing. So fast a quench leaves more disorder than a real glass has, and the composition may really crystallise or unmix. VASP then calculated the cells in r²SCAN+rVV10 at one k-point, without spin. A cell counts as relaxed if no force is over 0.15 eV/Å. A learned potential proposes how the ions follow a strain or a field, and directions in which it slides are pinned. That can leave one cell's modulus a fifth too high. The moduli are Voigt's averages, an upper bound. Neighbours are counted within 1.32 times the cation's usual distance to its three nearest anions, and their means are over the cations. The mean bond length averages each kind of bond's median. The formation energy is from the elements' crystals and molecules, whose runs had their own cutoff and k-meshes, with no correction. The electrons' responses are plain r²SCAN's. The spectrum is of independent electrons on a finer mesh, with the empty bands raised by HSE06's shift. Tauc's line is fitted where α is 30,000 to 200,000 per cm, and no gap is given where it ends well below the cells' lowest transitions. The index is at 633 nm, from ε∞ in a finite field, with that spectrum's dispersion.", "check_against_measurements": {"summary": "Against measurements on dense films and bulk glasses of oxides and oxynitrides, this method's mean error, and its root-mean-square error in a change, were: density 1% low and 5% (45 cases); Young's modulus 18% low and 21% (29 cases); index 1% high and 3% (34 cases); dielectric constant κ 3% low and 37% (76 cases); Tauc gap 13% low and 23% (31 cases, and 1 with no value). Over amorphous materials of all sorts, they were 1% high and 2% for 50 bond lengths, and 1% high and 13% for 53 coordination numbers. No formation energy or thermal conductivity was compared.", "properties": {"density": {"bar": "met", "least_change_taken_as_resolved": "12%"}, "Young's modulus": {"bar": "missed, with an error in a change of 21% (23% among films), against a bar of 11% and 64% for predicting no change", "least_change_taken_as_resolved": "26%"}, "refractive index": {"bar": "missed, with an error in a change of 4.1% among films, against a bar of 3.5% and 19% for predicting no change", "least_change_taken_as_resolved": "7%"}, "dielectric constant κ": {"bar": "missed, with an error in a change of 37% (45% among films), against a bar of 15% and 90% for predicting no change", "least_change_taken_as_resolved": "57%"}, "Tauc gap": {"bar": "missed, with an error in a change of 23%, against a bar of 9% and 39% for predicting no change", "least_change_taken_as_resolved": "26%"}, "mean bond length": {"bar": "missed, with an error in a change of 2.7% among films, against a bar of 2% and 22% for predicting no change", "least_change_taken_as_resolved": "4%"}, "mean coordination number": {"bar": "missed, with an error in a change of 13% (15% among films), against a bar of 10% and 69% for predicting no change", "least_change_taken_as_resolved": "17%"}}}, "atoms_in_the_cell": {"Al": 10, "B": 12, "O": 63, "Si": 15}, "density_g_per_cm3": 2.12, "youngs_modulus_gpa": 56.361, "mean_coordination": 3.73, "mean_bond_length_angstrom": 1.599, "formation_energy_ev_per_atom": -2.866, "static_dielectric_constant": 3.951, "refractive_index": 1.468, "tauc_gap_ev": 7.212, "bulk_modulus_gpa": 33.706, "shear_modulus_gpa": 23.074, "electronic_dielectric_constant": 2.133, "hse06_gap_between_levels_at_gamma_ev": 6.466, "failures": [], "structure_from_the_learned_potential": {"cubic_cell_side_angstrom": 11.275, "positions_angstrom": {"Al": [[8.574, 0.302, 6.552], [4.815, 6.635, 3.592], [6.968, 2.885, 6.331], [10.179, 10.09, 11.03], [9.148, 5.898, 6.821], [4.482, 9.367, 3.645], [3.567, 6.99, 6.03], [0.871, 7.782, 0.988], [8.06, 9.703, 9.297], [1.581, 10.328, 10.477]], "B": [[6.169, 5.743, 7.563], [1.816, 9.129, 3.028], [3.323, 4.365, 4.47], [5.603, 8.338, 1.12], [6.163, 4.27, 8.785], [10.072, 6.01, 11.257], [7.84, 0.763, 11.105], [2.343, 1.168, 4.966], [10.478, 2.661, 3.052], [7.025, 9.231, 7.435], [4.374, 2.265, 5.682], [8.509, 1.305, 2.056]], "O": [[8.667, 1.434, 0.689], [1.114, 0.713, 5.358], [10.287, 3.767, 3.791], [9.169, 5.179, 0.589], [0.858, 8.383, 2.713], [7.367, 6.314, 6.923], [6.691, 8.779, 6.194], [2.305, 9.525, 9.141], [6.651, 5.842, 0.97], [11.117, 6.485, 0.664], [3.304, 1.419, 5.882], [9.782, 6.374, 9.967], [5.676, 3.373, 0.868], [7.753, 0.274, 5.084], [2.587, 1.377, 3.64], [8.273, 1.971, 7.283], [5.584, 1.903, 6.098], [9.366, 5.765, 5.133], [3.2, 7.048, 9.497], [10.226, 2.315, 9.111], [10.248, 11.24, 6.707], [5.018, 8.135, 2.411], [8.075, 4.849, 2.927], [0.651, 7.57, 9.05], [9.259, 4.411, 7.717], [2.348, 3.969, 3.603], [2.537, 0.169, 0.089], [0.426, 2.395, 2.516], [2.46, 7.673, 7.105], [3.453, 5.742, 4.755], [5.535, 10.666, 3.851], [8.551, 7.309, 2.048], [8.43, 10.992, 10.409], [6.215, 4.198, 7.366], [1.011, 1.025, 8.046], [10.771, 2.503, 6.554], [11.269, 0.068, 10.226], [9.658, 8.977, 9.615], [4.727, 5.226, 2.594], [7.858, 9.508, 3.389], [9.784, 7.332, 7.531], [5.171, 6.556, 6.801], [6.264, 3.212, 9.567], [2.808, 9.851, 3.31], [1.403, 2.298, 10.314], [6.531, 1.078, 10.907], [4.097, 2.072, 10.47], [2.711, 2.584, 1.321], [4.212, 8.047, 4.771], [6.836, 8.632, 8.631], [7.791, 10.4, 7.625], [4.16, 3.538, 5.158], [6.811, 8.964, 1.003], [4.232, 5.451, 0.024], [9.454, 1.763, 2.897], [6.053, 5.614, 8.971], [6.395, 6.692, 4.391], [4.932, 8.001, 0.008], [0.503, 9.277, 0.13], [2.528, 7.403, 0.77], [9.36, 9.674, 1.216], [7.399, 0.653, 2.497], [7.908, 3.56, 5.11]], "Si": [[7.122, 10.928, 3.764], [5.303, 4.941, 1.134], [2.678, 1.758, 11.202], [3.685, 6.962, 11.032], [0.184, 1.006, 6.639], [5.619, 2.427, 10.838], [8.123, 5.797, 1.651], [2.173, 7.996, 8.66], [2.005, 2.61, 2.766], [6.449, 7.213, 5.863], [8.898, 4.495, 4.273], [10.331, 7.541, 9.003], [0.311, 1.489, 9.441], [8.182, 8.876, 1.938], [9.652, 2.885, 7.679]]}}, "structure_relaxed_by_dft": {"cubic_cell_side_angstrom": 11.273, "positions_angstrom": {"Al": [[8.555, 0.306, 6.556], [4.815, 6.633, 3.592], [6.971, 2.899, 6.332], [10.179, 10.081, 11.026], [9.14, 5.911, 6.815], [4.483, 9.363, 3.646], [3.556, 6.991, 6.025], [0.872, 7.771, 0.999], [8.064, 9.701, 9.294], [1.582, 10.315, 10.486]], "B": [[6.17, 5.752, 7.558], [1.8, 9.14, 3.046], [3.317, 4.37, 4.464], [5.598, 8.33, 1.123], [6.159, 4.291, 8.791], [10.065, 6.003, 11.257], [7.859, 0.771, 11.095], [2.342, 1.166, 4.965], [10.476, 2.674, 3.053], [7.006, 9.232, 7.445], [4.372, 2.27, 5.682], [8.519, 1.301, 2.055]], "O": [[8.684, 1.438, 0.688], [1.109, 0.715, 5.352], [10.293, 3.793, 3.784], [9.161, 5.164, 0.59], [0.85, 8.393, 2.712], [7.366, 6.327, 6.912], [6.674, 8.788, 6.198], [2.304, 9.521, 9.144], [6.644, 5.837, 0.967], [11.11, 6.484, 0.663], [3.303, 1.418, 5.886], [9.769, 6.37, 9.964], [5.676, 3.362, 0.871], [7.758, 0.276, 5.077], [2.591, 1.383, 3.638], [8.268, 1.98, 7.283], [5.593, 1.915, 6.086], [9.362, 5.789, 5.126], [3.197, 7.037, 9.496], [10.228, 2.315, 9.106], [10.229, 11.239, 6.702], [5.003, 8.128, 2.411], [8.061, 4.841, 2.928], [0.65, 7.555, 9.056], [9.266, 4.421, 7.703], [2.35, 3.974, 3.586], [2.533, 0.157, 0.108], [0.426, 2.384, 2.524], [2.447, 7.665, 7.104], [3.445, 5.748, 4.752], [5.544, 10.656, 3.844], [8.549, 7.296, 2.043], [8.444, 10.989, 10.403], [6.223, 4.214, 7.364], [1.004, 1.015, 8.036], [10.768, 2.504, 6.548], [11.27, 0.059, 10.223], [9.659, 8.971, 9.615], [4.731, 5.219, 2.603], [7.872, 9.488, 3.404], [9.783, 7.337, 7.529], [5.162, 6.556, 6.791], [6.252, 3.231, 9.568], [2.803, 9.847, 3.328], [1.415, 2.281, 10.303], [6.553, 1.091, 10.889], [4.103, 2.052, 10.465], [2.715, 2.582, 1.316], [4.227, 8.05, 4.783], [6.833, 8.63, 8.645], [7.786, 10.404, 7.632], [4.15, 3.544, 5.159], [6.809, 8.955, 1.02], [4.228, 5.436, 0.026], [9.439, 1.79, 2.906], [6.056, 5.64, 8.971], [6.399, 6.691, 4.384], [4.933, 7.988, 0.005], [0.503, 9.266, 0.134], [2.529, 7.395, 0.773], [9.354, 9.672, 1.213], [7.419, 0.62, 2.483], [7.928, 3.575, 5.127]], "Si": [[7.132, 10.913, 3.762], [5.301, 4.929, 1.139], [2.686, 1.745, 11.202], [3.686, 6.949, 11.031], [0.175, 1.0, 6.63], [5.622, 2.424, 10.831], [8.115, 5.786, 1.649], [2.17, 7.989, 8.662], [2.006, 2.61, 2.758], [6.438, 7.224, 5.854], [8.901, 4.512, 4.269], [10.328, 7.537, 9.004], [0.312, 1.479, 9.436], [8.186, 8.866, 1.943], [9.649, 2.89, 7.674]]}}, "run_times": ["melt and quench on the learned potential PET-MAD-S 1.6 (with VASP's single points, to correct its pressure), 5 runs (97 to 100 atoms): 4,024 to 6,864 s each on 4 vCPUs (AMD EPYC, Intel Xeon).", "r²SCAN+rVV10 relaxation in VASP, 6 runs (97 to 100 atoms): 251 to 641 s each on 16 vCPUs (AMD EPYC, Intel Xeon).", "r²SCAN response to a field in VASP, 4 runs (97 to 100 atoms): 545 to 1,425 s each on 16 vCPUs (AMD EPYC, Intel Xeon).", "r²SCAN response to a field in VASP (again, by damped steps, as the Born charges had missed their sum rule), 2 runs (100 atoms): 1,688 to 1,751 s each on 16 vCPUs (AMD EPYC).", "r²SCAN+rVV10 force constants in VASP, 4 runs (97 to 100 atoms): 462 to 687 s each on 16 vCPUs (AMD EPYC).", "r²SCAN+rVV10 elastic constants in VASP, 6 runs (97 to 100 atoms): 679 to 1,409 s each on 16 vCPUs (AMD EPYC, Intel Xeon).", "HSE06 levels in VASP, 4 runs (97 to 100 atoms): 97 to 196 s each on 16 vCPUs (AMD EPYC, Intel Xeon).", "r²SCAN optical spectrum in VASP, 4 runs (97 to 100 atoms): 419 to 1,190 s each on 16 vCPUs (AMD EPYC).", "melt and quench on the learned potential PET-MAD-S 1.6 (97 atoms): 5,557 s on 4 vCPUs (AMD EPYC)."]}